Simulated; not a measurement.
{"fragment": "HCOOH", "formula": "CH2O2", "face": "W(110)", "about": "Part of a network of reactions for the thermal atomic layer deposition of W on itself. The slab was cut from the crystal at rev-vdW-DF2's lattice (a = 3.172 Å), and is 6.7 Å thick, with its lowest 50% of atoms held. In rev-vdW-DF2's tests of this slab with Cl, CO and an adatom, a finer k-mesh than the energies' moved an energy of adsorption by up to 0.04 eV (2.1%), a wider cell (where the site was the same) by 0.010 eV (0.5%), and more held layers by 0.02 eV (0.8%), where the percentages are of those energies' mean size.", "method": "Plane-wave PAW DFT. rev-vdW-DF2 made the structures and vibrations, from starts that learned potentials proposed, and r²SCAN+rVV10, optB88-vdW and RPBE are single points on those structures. optB88-vdW is close kin to rev-vdW-DF2, so their agreement shows little, and RPBE has no dispersion, so it binds large fragments too weakly. A star marks what is adsorbed. Each fragment is alone in its cell on a clean face, where a film that grows is crowded and rough. Energies are electronic, with no zero-point energy unless they say so. The slab is W64, with its lowest 32 atoms held, in a cell of 1.14 nm² by 22.5 Å, with a dipole correction. Its k-mesh is 3×3 for structures and 3×3 for energies, which are extrapolated from a Gaussian smearing of 0.2 eV. Each energy had a search for lower electronic states. rev-vdW-DF2's also tested for a magnet, and the other methods have spin only where it found one. Free molecules and solids were relaxed in rev-vdW-DF2 too, in cells and meshes of their own, and each method has one cutoff for them and the slab. Atoms count as bonded within 1.22 times the sum of their covalent radii plus 0.1 Å, and hollows of different stacking aren't told apart. Wavenumbers are with the slab held still, so by the reduced mass the stretch of a bond to one of its atoms is too low, by up to about half where that atom is much the lighter.", "search": "The learned potential PET-MAD relaxed 112 starts, which were made by docking it at random sites. It then tried 64 changes to the lowest. Another learned potential relaxed 144 more starts. DFT relaxed 5 of the proposed structures.", "known_errors": ["Against 9 binding energies of H, O and small molecules on Ru, Rh and Ir, derived from measurements, the mean absolute error was 0.33 eV (29% of the mean size) in rev-vdW-DF2, 0.49 (43%) in r²SCAN+rVV10, 0.33 (29%) in optB88-vdW and 0.29 (25%) in RPBE. In rev-vdW-DF2, all of them were too strong. RPBE's error is mostly that of NH₃ and two alkanes, which it binds too weakly or not at all. In rev-vdW-DF2, 7 differences between them of over 0.2 eV (0.61 on average) were 25% off, and 100% had the right sign. So rev-vdW-DF2 missed our pass mark (0.2 eV and 25%, with differences under 50% off and 85% right in sign). Trends between faces are barely tested. No measured case had a halogen, a precursor or a large ligand, or was on Mo or a compound.", "A random 75 early fragments were searched again, about three times as hard and from another seed. In rev-vdW-DF2 that found a state over 0.1 eV lower (3% of a mean formation energy) in 6 of them, by at most 0.8 eV. The larger ones among them had had about 50 to 65 starts on PET-MAD, where later ones have 112."], "first_starts_that_became_something_else_on_PET-MAD": {"COOH* + H*": 5, "CHOH* + O*": 2}, "adsorption_energy_eV": {"reaction": "HCOOH(g) → HCOOH*", "rev-vdW-DF2": -1.81, "r²SCAN+rVV10": -2.12, "optB88-vdW": -1.81, "RPBE": -0.78, "range": "1.34 eV, 82% of their mean size (0.31 eV without RPBE)", "signs": "agree"}, "formation_energy_eV": {"reaction": "2 H2O(g) + CH4(g) → HCOOH* + 3 H2(g)", "rev-vdW-DF2": 0.16, "r²SCAN+rVV10": 0.14, "optB88-vdW": 0.09, "RPBE": 1.36, "range": "1.27 eV, 290% of their mean size (0.07 eV without RPBE)", "signs": "agree"}, "desorption": {"about": "Whole, by detailed balance with an ideal gas, assuming that every collision sticks with no barrier, on 15 sites a nm². It may react sooner. The adsorbate's atoms vibrate harmonically on a rigid slab, with imaginary modes and those under 50 cm⁻¹ raised to that, which understates the entropy of what is loosely bound.", "°C": [200, 300, 400], "rev-vdW-DF2_zero_point_change_on_adsorbing_eV": 0.01, "free_energy_of_adsorption_at_10_Pa_eV": {"rev-vdW-DF2": [-0.46, -0.18, 0.09], "r²SCAN+rVV10": [-0.77, -0.49, -0.22], "optB88-vdW": [-0.47, -0.19, 0.08], "RPBE": [0.56, 0.84, 1.11]}, "log10_rate_constant_per_s": {"rev-vdW-DF2": [-0.8, 2.4, 4.7], "r²SCAN+rVV10": [-4.1, -0.3, 2.4], "optB88-vdW": [-0.9, 2.4, 4.6], "RPBE": [10.1, 11.4, 12.3], "range": [14.2, 11.7, 9.9], "range_without_RPBE": [3.3, 2.7, 2.3]}}, "in_rev-vdW-DF2": {"bonded": "O to 2 W; C to 1 W; O to 1 W", "bonds_to_the_slab_Å": {"O1–W(s)": [2.13, 2.18], "C2–W(s)": [2.2], "O4–W(s)": [2.23]}, "own_bonds_Å": {"O1–C2": 1.44, "C2–H3": 1.1, "C2–O4": 1.47, "O4–H5": 0.98}, "bader_charge_e": -1.03, "bader_charges_e": {"O1": -1.09, "C2": 0.52, "H3": 0.05, "O4": -1.08, "H5": 0.56}, "work_function_eV": {"clean": 5.02, "with_it": 4.53}, "d_band_centre_of_the_bonded_atoms_when_clean_eV": 0.0, "largest_move_of_a_slab_atom_Å": 0.13, "wavenumbers_cm-1": "153 183 251 329 376 487 494 554 796 843 1080 1201 1264 2960 3496", "poses_and_their_eV_above_it_on_the_structures_mesh": [["O to 2 W; C to 1 W; O to 1 W", 0.0], ["O to 1 W (×2); C to 2 W", 0.2], ["O to 2 W; C to 3 W; O to 1 W", 0.24], ["O to 1 W (×2); C to 3 W", 0.38]], "structure_Å": "O1 0.00 0.00 1.61; C2 0.06 -1.40 1.95; H3 -0.48 -1.55 2.89; O4 1.47 -1.75 2.18; H5 1.93 -1.07 2.71; W(s) -1.47 0.48 0.07; W(s) 1.32 0.52 0.02; W(s) -0.60 -2.23 0.02; W(s) 2.22 -2.16 0.12"}, "run_times": ["a search for a fragment's poses with the learned potential PET-MAD (69 atoms): 514 s on 16 vCPUs (Intel Xeon).", "relaxations with a learned potential, and not DFT (69 atoms): 26 s on one shared H100.", "rev-vdW-DF2 relaxation of a slab, 6 runs (64 to 69 atoms): 78 to 396 s each on 16 vCPUs (AMD EPYC, Intel Xeon).", "rev-vdW-DF2 single point on a slab, with a search for lower electronic states, 3 runs (64 to 69 atoms): 35 to 337 s each on 16 vCPUs (AMD EPYC).", "r²SCAN+rVV10 single point on a slab, with a search for lower electronic states, 2 runs (64 to 69 atoms): 196 to 388 s each on 16 vCPUs (Intel Xeon).", "optB88-vdW single point on a slab, with a search for lower electronic states, 2 runs (64 to 69 atoms): 75 to 132 s each on 16 vCPUs (AMD EPYC, Intel Xeon).", "RPBE single point on a slab, with a search for lower electronic states, 2 runs (64 to 69 atoms): 36 to 56 s each on 16 vCPUs (AMD EPYC).", "rev-vdW-DF2 force constants of an adsorbate by finite differences in the DFT code (69 atoms): 959 s on 16 vCPUs (AMD EPYC)."]}